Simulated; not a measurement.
{"formula": "Ca2Rh4Sn3Ge", "space_group": "P-4m2", "property": "orbital make-up of the electronic states", "method": {"name": "r²SCAN, with Löwdin's projections of the states", "program": "our DFT code", "known_error": "In our tests on 61 crystals, our DFT code and VASP agreed within 0.05 eV on a centre and 1 point on a share nine times in ten, but another choice of orbitals often changes a share by 10 to 60% of itself, and typically moves a centre by 0.1 eV, or by 0.3 for an early metal's d and 0.7 for a metal's p."}, "notes": ["Our DFT code projects the states on free atoms' orbitals, made orthogonal by Löwdin's method, and our own script averages over energy, so counts and shares are approximate.", "A shell's centre is the mean energy of the middle 80% of its filled states, over all its element's atoms, and its marks are the means around their 10% and 90% points. Its count includes its share of the bonds, so a formally empty shell has one too.", "Energies are from the Fermi level, and states are counted down to −12 eV, or −17 for Sn 5s, Sn 5p, Ge 4s and Ge 4p. A shell may have gaps between its marks, so its centre is a mean and needn't be a level. Weight in a distant band can pull a mark far out, and the centre too.", "Densities of states are of both spins, and are converged to about 5%, except beside narrow peaks and in dips. Those at the Fermi level are averaged over about 0.1 eV, so beside a steep edge they take in its tail.", "The rest of the states lies in shells that aren't named, such as most elements' outer s, or in no orbital, as between the atoms. Most metals' empty p shells aren't projected on, so their neighbours' counts and shares take in part of that weight.", "The empty d shell of Ca is projected on for the shares, and not for the counts.", "The d shell of Ca is wide enough to take in part of the neighbours' states, so its weight at the Fermi level can be too high.", "These states are calculated without spin–orbit coupling, which would split Sn 5p."], "structure": {"cell": {"a": 4.399, "c": 10.611}, "sites": [["Ca", "2g", 0, 0.5, 0.2511], ["Rh", "1a", 0, 0, 0], ["Rh", "1b", 0.5, 0.5, 0], ["Rh", "2g", 0, 0.5, 0.6238], ["Sn", "1c", 0.5, 0.5, 0.5], ["Sn", "2g", 0, 0.5, 0.8687], ["Ge", "1d", 0, 0, 0.5]], "relaxed_in": "r²SCAN", "starting_structure": "a calculated one from the Alexandria database"}, "values": {"filled_shells": {"Rh 4d": {"electrons_per_atom": 8.6, "centre_eV": -2.5, "lower_mark_eV": -4.2, "upper_mark_eV": -1.2}, "Sn 5s": {"electrons_per_atom": 1.4, "centre_eV": -7.95, "lower_mark_eV": -9.3, "upper_mark_eV": -3.8}, "Sn 5p": {"electrons_per_atom": 2.8, "centre_eV": -3.2, "lower_mark_eV": -5.1, "upper_mark_eV": -0.7}, "Ge 4s": {"electrons_per_atom": 1.5, "centre_eV": -8.91, "lower_mark_eV": -10.6, "upper_mark_eV": -4.0}, "Ge 4p": {"electrons_per_atom": 2.9, "centre_eV": -3.34, "lower_mark_eV": -6.5, "upper_mark_eV": -0.5}}, "states_at_the_fermi_level_per_eV_per_atom": 0.48, "mean_states_per_eV_per_atom_in_ranges_from_the_fermi_level": {"−1.5 to 0 eV": 0.56, "−0.3 to 0 eV": 0.48, "0 to 0.3 eV": 0.49, "0 to 1.5 eV": 0.49}, "shares_at_the_fermi_level_percent": {"Rh 4d": 38, "Sn 5p": 25, "Ca 3d": 15, "Ge 4p": 12, "Sn 5s": 3, "Ge 4s": 1, "the rest": 7}, "states_at_the_fermi_level_per_eV_per_atom_of_its_element": {"Ca 3d": 0.35, "Rh 4d": 0.45, "Sn 5s": 0.046, "Sn 5p": 0.4, "Ge 4s": 0.039, "Ge 4p": 0.56}}, "ground_state": {"method": "r²SCAN", "program": "our DFT code", "energy_above_hull_meV_per_atom": 58, "magnetic_order": "none"}, "notes_on_the_results": {"notes": ["Within 1.5 eV of the Fermi level the density of states, per eV and atom and averaged over about 0.1 eV, is highest (1.15) at the lower end of that range. Within 1.5 eV of the Fermi level it is lowest (0.39) at the upper end of that range."]}, "run_times": {"this_property": ["Our DFT code, r²SCAN single point with density of states, 2 runs (10 atoms, 256 k-points, 1,575-point k-mesh for the density of states): 30 to 39 s each on 16 vCPUs (AMD EPYC).", "Of these, the runs added for the analysis of the shells (methods run: r²SCAN) used 8.0 vCPU-minutes.", "Of these, the runs added for the analysis of the Fermi level (methods run: r²SCAN) used 10 vCPU-minutes.", "A calculation may also rest on runs that weren't added for it."]}}